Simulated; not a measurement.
{"formula": "VNiPd4", "space_group": "C2/m", "property": "relaxed structure and formation energy", "method": {"name": "r²SCAN", "program": "dft", "known_error": "On magnetic metals in our tests, it missed measured formation enthalpies by 0.08 eV per atom and volumes by 2% on average. Its competing phases and elements may have used any of our builds. Put on one zero, their energies agreed within 0.13 meV per atom in nine of ten, but about one magnetic run in fifty ended in another state."}, "notes": ["A learned potential took the relaxation's first steps, and DFT finished it. No distortion of lower symmetry was looked for, except any that an order of spins or orbitals brings, so the crystal may be unstable against one.", "The hull is built from a list of measured and predicted phases of these elements, in the same method. Most of those were relaxed by a learned potential and then loosely by DFT, which in a few left the potential's cell as it was.", "In our tests the cohesive energies of 22 transition metals missed by 0.4 eV per atom on average, and a compound carries its elements' errors in proportion.", "The states at the Fermi level are averaged over about 0.1 eV.", "A label such as Pd1 counts that element's sites, in the structure's order.", "The formation energy is relative to bcc V, ferromagnetic fcc Ni and fcc Pd (ferromagnetic in r²SCAN, unlike the real metal; the moments lower that metal by about 10 meV per Pd atom).", "Our list of phases has no other structure of this formula, so none was compared.", "r²SCAN can give a metal moments that are too large, or that the real one lacks, and can choose the wrong order."], "values": {"formation_energy_eV_per_atom": -0.146, "energy_above_hull_meV_per_atom": 63, "cohesive_energy_eV_per_atom": 4.43, "band_gap_eV": 0.0, "states_at_fermi_level_per_eV_per_atom": 0.87, "unenhanced_sommerfeld_coefficient_mJ_per_K2_per_mol_of_atoms": 2.05, "density_g_per_cm3": 10.54, "volume_Å3_per_atom": 14.05, "magnetic_order": "ferrimagnetic", "kind_of_order_is_decided_in_this_method": true, "net_moment_μB_per_formula_unit": 1.03, "dimensions_of_bonding": 3, "is_polar": false, "nearest_neighbours_Å": {"Ni–Pd": 2.66, "V–Pd": 2.67}, "neighbours": {"V": "10 Pd (8 at 2.67 and 2 at 2.82 Å) and 2 Ni at 2.72 Å [cuboctahedron]", "Ni": "10 Pd (4 at 2.66, 4 at 2.67 and 2 at 2.81 Å) and 2 V at 2.72 Å [cuboctahedron]", "Pd1": "2 Ni at 2.66 Å, 3 V (2 at 2.67 and 1 at 2.82 Å) and 7 Pd at 2.67 to 2.75 Å [cuboctahedron]", "Pd2": "2 V at 2.67 Å, 3 Ni (2 at 2.67 and 1 at 2.81 Å) and 7 Pd (1 at 2.68, 2 at 2.72 and 4 at 2.74 Å) [cuboctahedron]"}, "lowest_mixture_of_other_formulas": [{"formula": "VPd5", "space_group": "Cmmm", "share_of_atoms": 0.8, "formation_energy_eV_per_atom": -0.224, "structure_is_from": "Alexandria"}, {"formula": "VNi3", "space_group": "I4/mmm", "share_of_atoms": 0.133, "formation_energy_eV_per_atom": -0.223, "structure_is_from": "the Materials Project"}, {"formula": "Ni", "share_of_atoms": 0.067}], "energy_above_that_mixture_meV_per_atom": 63}, "structure": {"cell": {"a": 4.622, "b": 8.304, "c": 4.61, "beta": 107.68}, "sites": [["V", "2a", 0, 0, 0], ["Ni", "2d", 0, 0.5, 0.5], ["Pd", "4g", 0, 0.3392, 0], ["Pd", "4h", 0, 0.1615, 0.5]], "relaxed_in": "r²SCAN", "before_relaxation": {"source": "a calculated one from the Alexandria database", "space_group": "C2/m", "cell": {"a": 4.643, "b": 8.377, "c": 4.629, "beta": 107.34}, "sites": [["V", "2a", 0, 0, 0], ["Ni", "2d", 0, 0.5, 0.5], ["Pd", "4g", 0, 0.3395, 0], ["Pd", "4h", 0, 0.1607, 0.5]]}}, "run_times": {"relaxation_and_ground_state": ["The learned potential PET-OMat, first guess at the structure, which DFT may not use (6 atoms): 10 s on 4 vCPUs (AMD EPYC).", "r²SCAN single point (6 atoms, 5×5×5 k-mesh, spin-polarised): 2.0 min on 4 vCPUs (AMD EPYC).", "r²SCAN relaxation (6 atoms, 8×8×8 k-mesh, spin-polarised, 5 steps): 15 s on 16 vCPUs (AMD EPYC).", "r²SCAN single point, 4 runs (6 atoms, light settings): from 12 s (432 k-points) to 20 s (8×8×8 k-mesh, spin-polarised) on 4 vCPUs (AMD EPYC), summing to 69 s.", "r²SCAN single point, 8 runs (spin-polarised): from 9 s (12 atoms, 216 k-points, light settings) to 45 s (12 atoms, 256 k-points, light settings) on 16 vCPUs (AMD EPYC), summing to 3.0 min.", "r²SCAN single point with band energies (6 atoms, 972 k-points, bands at 654 k-points, spin-polarised): 33 s on 16 vCPUs (Intel Xeon).", "Together these used 73 vCPU-minutes."]}}